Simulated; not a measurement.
{"formula": "Zr2NbPt9", "space_group": "P4/mmm", "property": "plasma frequency and Fermi velocity", "method": {"name": "r²SCAN", "program": "The DFT code and BoltzTraP2 26.3.1", "known_error": "In our tests on 28 metals, its plasma frequencies missed the measured ones by 13% in the median and were mostly too high, most of all in the magnets Fe and FeSn, at 1.7 and 2.6 times the measured."}, "notes": ["BoltzTraP2 interpolated the bands from 693 irreducible k-points. The sums over the Fermi surface are at 300 K, without spin–orbit coupling. The plasma frequency is Drude's, unscreened. All electrons are taken to have one mean free path λ, which isn't calculated. Correlations that make electrons heavier are left out.", "These are the figures of the magnetic order that is given, and can change much with that order."], "caution": "The crystal's structure or ground state is in some doubt; see the notes after the results.", "values": {"plasma_frequency_eV": 2.57, "rms_fermi_velocity_1e5_m_per_s": 3.0, "resistivity_times_mean_free_path_1e-16_ohm_m2": 24.8, "lowest_plasma_frequency_eV": 2.09, "highest_plasma_frequency_eV": 2.78, "resistivity_times_mean_free_path_along_best_axis_1e-16_ohm_m2": 20.1, "resistivity_times_mean_free_path_along_worst_axis_1e-16_ohm_m2": 46.9, "spin_polarisation_of_current_percent": 11}, "structure": {"cell": {"a": 4.001, "c": 12.049}, "sites": [["Zr", "2g", 0, 0, 0.3328], ["Nb", "1a", 0, 0, 0], ["Pt", "1c", 0.5, 0.5, 0], ["Pt", "2e", 0, 0.5, 0.5], ["Pt", "2h", 0.5, 0.5, 0.3315], ["Pt", "4i", 0, 0.5, 0.1632]], "relaxed_in": "r²SCAN", "starting_structure": "a calculated one from the Alexandria database"}, "ground_state": {"method": "r²SCAN", "program": "dft", "energy_above_hull_meV_per_atom": 73, "magnetic_order": "ferromagnetic", "kind_of_order_is_decided_in_this_method": false}, "notes_on_the_results": {"notes": ["The plasma frequency is 2.78 eV in the ab plane and 2.09 along c, with a root mean square of 2.57.", "The resistivity times λ is 20.1 × 10⁻¹⁶ Ω m² in the ab plane and 46.9 along c, with a harmonic mean of 24.8.", "The mean plasma frequency is 1.91 eV for the majority spin and 1.72 eV for the minority spin, which add in squares. In these sums the two spins have 0.25 and 0.20 states per eV and atom, with root-mean-square velocities of 2.98 and 3.02 × 10⁵ m/s. With one relaxation time, the current's spin polarisation is 11%, in favour of the majority spin.", "The remaining notes are on the crystal's structure and ground state.", "The magnetic order is undecided, since the lowest states are too close to rank with confidence. DFT often gives a metal weak moments that the real one lacks, so this one's may not be real."]}, "run_times": {"this_property": ["r²SCAN single point with band energies, 8 runs (12 atoms, 432 k-points, spin-polarised): from 42 s (bands at 50 k-points) to 91 s (bands at 320 k-points) on 16 vCPUs (Intel Xeon), summing to 9.3 min.", "BoltzTraP2, band interpolation and Boltzmann transport, 4 runs (12 atoms): from 5 s (15 bands, 50 irreducible k-points) to 16 s (16 bands, 693 irreducible k-points) on 4 vCPUs (AMD EPYC), summing to 44 s.", "Together these used 2.5 vCPU-hours."]}}